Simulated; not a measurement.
{"formula": "Ag2NiNpO6", "space_group": "R-3", "property": "relaxed structure and formation energy", "method": {"name": "r²SCAN+U (U = 2.4 eV on Ni)", "program": "dft", "known_error": "On oxides and halides with a U in our tests, it missed measured formation enthalpies by 0.03 eV per atom and volumes by 1% on average."}, "notes": ["A learned potential took the relaxation's first steps, and DFT finished it. No distortion of lower symmetry was looked for, except any that an order of spins or orbitals brings, so the crystal may be unstable against one.", "The values with spin–orbit coupling rest on a further run, with no atom moved and the spins started along c. All the others leave it out. With Pa to Cm we haven't tested the coupling's effect on the formation energy against measurement, and it can differ much between functionals and between programs.", "The hull is built from a list of measured and predicted phases of these elements, in the same method. Most of those were relaxed by a learned potential and then loosely by DFT, which in a few left the potential's cell as it was.", "The energies of the metals with a U, and of O₂, F₂ and Cl₂, each have a shift that is fitted to measured formation enthalpies.", "The states at the Fermi level are averaged over about 0.1 eV.", "Through its 9 O, Ag shares faces with 1 Ni and 1 Np, edges with 6 Ag, 3 Ni and 3 Np, and corners with 6 Ag. Through its 6 O, Ni shares faces with 2 Ag, edges with 6 Ag, and corners with 6 Np. Through its 6 O, Np shares faces with 2 Ag, edges with 6 Ag, and corners with 6 Ni.", "The formation energy is relative to fcc Ag, Ni's fitted energy, α-Np and O₂'s fitted energy.", "Our list of phases has no other structure of this formula, so none was compared.", "Neptunium has no stable isotope, so this crystal is radioactive.", "r²SCAN+U can choose the wrong magnetic order, or give one to a crystal that really has none."], "caution": "Some of these results are doubtful; see the notes after them.", "structure": {"cell": {"a": 5.502, "c": 13.882}, "sites": [["Ag", "6c", 0, 0, 0.2509], ["Ni", "3a", 0, 0, 0], ["Np", "3b", 0, 0, 0.5], ["O", "18f", 0.0025, 0.4104, 0.2505]], "relaxed_in": "r²SCAN+U (U = 2.4 eV on Ni)", "before_relaxation": {"source": "a calculated one from the Alexandria database", "space_group": "R-3", "cell": {"a": 5.562, "c": 14.142}, "sites": [["Ag", "6c", 0, 0, 0.252], ["Ni", "3a", 0, 0, 0], ["Np", "3b", 0, 0, 0.5], ["O", "18f", 0.0052, 0.4096, 0.2499]]}}, "values": {"formation_energy_eV_per_atom": -1.49, "energy_above_hull_meV_per_atom": 98, "band_gap_eV": 0.0, "states_at_fermi_level_per_eV_per_atom": 0.45, "unenhanced_sommerfeld_coefficient_mJ_per_K2_per_mol_of_atoms": 1.05, "density_g_per_cm3": 8.32, "volume_Å3_per_atom": 12.13, "magnetic_order": "ferromagnetic", "kind_of_order_is_decided_in_this_method": true, "net_moment_μB_per_formula_unit": 1.0, "formation_energy_with_spin_orbit_eV_per_atom": -1.533, "band_gap_with_spin_orbit_eV": 0.0, "states_at_fermi_level_with_spin_orbit_per_eV_per_atom": 0.43, "dimensions_of_bonding": 3, "is_polar": false, "nearest_neighbours_Å": {"Np–O": 2.02, "Ni–O": 2.03, "Ag–O": 2.25}, "neighbours": {"Ag": "9 O (3 at 2.25, 3 at 2.83 and 3 at 2.87 Å) [3 more O at 3.25 Å]", "Ni": "6 O at 2.03 Å [NiO₆ octahedron]", "Np": "6 O at 2.02 Å [NpO₆ octahedron]", "O": "1 Np at 2.02 Å, 1 Ni at 2.03 Å and 3 Ag (1 at 2.25, 1 at 2.83 and 1 at 2.87 Å)"}, "shortest_distances_of_other_pairs_Å": {"Ag–Ni": 3.38, "Ag–Np": 3.38, "Ag–Ag": 3.91, "Ni–Np": 3.93}, "lowest_mixture_of_other_formulas": [{"formula": "NiNp3O10", "space_group": "P-1", "share_of_atoms": 0.467, "formation_energy_eV_per_atom": -2.837, "structure_is_by_analogy": true}, {"formula": "AgO", "space_group": "P2_1/c", "share_of_atoms": 0.267, "formation_energy_eV_per_atom": -0.23, "structure_is_from": "the Materials Project"}, {"formula": "AgNiO2", "space_group": "P6_3/mmc", "share_of_atoms": 0.267, "formation_energy_eV_per_atom": -0.76, "structure_is_from": "the Materials Project"}], "energy_above_that_mixture_meV_per_atom": 98}, "notes_on_the_results": {"notes": ["Occupations of the d shells' natural orbitals, out of 1 for each spin, with U = 2.4 eV on Ni: Ni, majority 0.99 × 3, 0.96 × 2 and minority 0.99 × 3, 0.16 × 2.", "The electrons with a U may settle in several states, and this is the lowest that a search found in this cell.", "The crystal comes out as a metal with its U, which suits insulators: a U favours moments, and an order of charges or orbitals that would open a gap can be missed."]}, "run_times": {"relaxation_and_ground_state": ["The learned potential PET-OMat, first guess at the structure, which DFT may not use (10 atoms): 6 s on 4 vCPUs (AMD EPYC).", "r²SCAN+U single point, 15 runs (10 atoms): from 13 s (162 k-points, light settings) to 58 s (98 k-points, spin-polarised, light settings) on 4 vCPUs (Intel Xeon), summing to 7.7 min.", "r²SCAN+U single point, 12 runs (spin-polarised): from 7 s (20 atoms, 81 k-points, light settings) to 4.3 min (20 atoms, 512 k-points) on 16 vCPUs, summing to 13 min.", "r²SCAN+U single point (40 atoms, 256 k-points, spin-polarised): 6.6 min on 32 vCPUs (Intel Xeon).", "r²SCAN+U search for the lowest filling of the orbitals, 2 runs (10 atoms, 3×3×3 k-mesh, spin-polarised, light settings): 14 to 23 s each on 4 vCPUs (Intel Xeon).", "r²SCAN+U relaxation, 3 runs (spin-polarised): from 49 s (10 atoms, 7×7×7 k-mesh, 7 steps) to 41 min (20 atoms, 512 k-points, 9 steps) on 16 vCPUs (Intel Xeon), summing to 81 min.", "r²SCAN+U single point with band energies, 2 runs (10 atoms, 1,024 k-points, spin-polarised): 37 s (bands at 34 k-points) and 49 s (bands at 294 k-points) on 16 vCPUs (Intel Xeon).", "r²SCAN+U single point with density of states (10 atoms, 196 k-points, 1,568-point k-mesh for the density of states, spin-polarised): 24 s on 16 vCPUs (Intel Xeon).", "r²SCAN+U+SOC single point with density of states (10 atoms, 196 k-points, 1,568-point k-mesh for the density of states): 2.6 min on 16 vCPUs (Intel Xeon).", "Together these used 30 vCPU-hours."]}}